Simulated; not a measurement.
{"formula": "Mg2Co6C", "space_group": "Fm-3m", "property": "orbital make-up of the electronic states", "method": {"name": "r²SCAN, with Löwdin's projections of the states", "program": "our DFT code", "known_error": "In our tests on 61 crystals, our DFT code and VASP agreed within 0.05 eV on a centre and 1 point on a share nine times in ten, but another choice of orbitals often changes a share by 10 to 60% of itself, and typically moves a centre by 0.1 eV, or by 0.3 for an early metal's d and 0.7 for a metal's p."}, "notes": ["Our DFT code projects the states on free atoms' orbitals, made orthogonal by Löwdin's method, and our own script averages over energy, so counts and shares are approximate.", "A shell's centre is the mean energy of the middle 80% of its filled states, over all its element's atoms, and its marks are the means around their 10% and 90% points. Its count includes its share of the bonds, so a formally empty shell has one too.", "Energies are from the Fermi level, and states are counted down to −12 eV, or −17 for C 2p. A shell may have gaps between its marks, so its centre is a mean and needn't be a level. Weight in a distant band can pull a mark far out, and the centre too.", "Densities of states are of both spins, and are converged to about 5%, except beside narrow peaks and in dips. Those at the Fermi level are averaged over about 0.1 eV, so beside a steep edge they take in its tail.", "The rest of the states lies in shells that aren't named, such as most elements' outer s, or in no orbital, as between the atoms. Most metals' empty p shells aren't projected on, so their neighbours' counts and shares take in part of that weight.", "The remaining notes are on the crystal's structure and ground state.", "r²SCAN puts the magnetic metals Cr, Fe and Co too low in energy beside many of their compounds, so one that has been made can seem unstable, most of all where that element is among its competing phases.", "r²SCAN can give a metal moments that are too large, or that the real one lacks, and can choose the wrong order."], "values": {"filled_shells": {"Co 3d": {"electrons_per_atom": 7.9, "centre_eV": -2.27, "lower_mark_eV": -4.2, "upper_mark_eV": -0.7}, "C 2p": {"electrons_per_atom": 3.6, "centre_eV": -5.72, "lower_mark_eV": -7.2, "upper_mark_eV": -2.3}}, "states_at_the_fermi_level_per_eV_per_atom": 0.57, "mean_states_per_eV_per_atom_in_ranges_from_the_fermi_level": {"−1.5 to 0 eV": 1.12, "−0.3 to 0 eV": 0.71, "0 to 0.3 eV": 0.44, "0 to 1.5 eV": 0.66}, "shares_at_the_fermi_level_percent": {"Co 3d": 76, "C 2p": 8, "the rest": 17}, "states_at_the_fermi_level_per_eV_per_atom_of_its_element": {"Co 3d": 0.65, "C 2p": 0.39}}, "structure": {"cell": {"a": 7.4}, "sites": [["Mg", "8c", 0.25, 0.25, 0.25], ["Co", "24e", 0.2577, 0, 0], ["C", "4a", 0, 0, 0]], "relaxed_in": "r²SCAN", "starting_structure": "a calculated one from the Alexandria database"}, "ground_state": {"method": "r²SCAN", "program": "our DFT code", "energy_above_hull_meV_per_atom": 160, "magnetic_order": "ferromagnetic"}, "notes_on_the_results": {"notes": ["Within 1.5 eV of the Fermi level the density of states, per eV and atom and averaged over about 0.1 eV, is highest (1.81) at −1.45 eV. Within 1.5 eV of the Fermi level it is lowest (0.27) at +1.45 eV."]}, "run_times": {"this_property": ["Our DFT code, r²SCAN single point with density of states (9 atoms, 8×8×8 k-mesh, 15×15×15 k-mesh for the density of states, spin-polarised): 26 s on 16 vCPUs (AMD EPYC)."]}}